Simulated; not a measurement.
{"formula": "Mg3PdGa3", "space_group": "C2/m", "property": "electric field gradients and quadrupole couplings", "method": {"name": "r²SCAN", "program": "our DFT code", "known_error": "In our tests on 74 crystals, 83 quadrupole couplings of various elements lay typically 10% from the measured ones, and within 25% four times in five, though small ones can be far off."}, "notes": ["The gradients are for atoms at rest. Vzz is the tensor's principal value of largest size. A coupling is the size of eQVzz/h, for the isotope's tabulated quadrupole moment Q (Stone, IAEA, INDC(NDS)-0833, 2021). A site's number counts its element's sites in the structure's order.", "The gradient at Pd is what is left of large parts that cancel. In our repeats of gradients over 0.3 × 10²¹ V/m² that passed our other checks, our DFT code's and VASP's sizes differed by over a quarter at 3 of 36 sites of Pd and 12 of 55 of Pt."], "caution": "Some of these results are doubtful; see the notes after them.", "values": {"sites": {"Mg1": {"Vzz_1e21_V_per_m2": -1.36, "asymmetry": 0.61, "isotope": "25Mg", "quadrupole_coupling_size_MHz": 6.55, "highest_NQR_line_MHz": 1.85}, "Mg2": {"Vzz_1e21_V_per_m2": -0.75, "asymmetry": 0.83, "isotope": "25Mg", "quadrupole_coupling_size_MHz": 3.62, "highest_NQR_line_MHz": 0.984}, "Mg3": {"Vzz_1e21_V_per_m2": -0.71, "asymmetry": 0.39, "isotope": "25Mg", "quadrupole_coupling_size_MHz": 3.42, "highest_NQR_line_MHz": 0.998}, "Pd": {"Vzz_1e21_V_per_m2": -5.61, "asymmetry": 0.72, "isotope": "105Pd", "quadrupole_coupling_size_MHz": 89.6, "highest_NQR_line_MHz": 24.8}, "Ga1": {"Vzz_1e21_V_per_m2": -6.6, "asymmetry": 0.26, "Vzz_axis": "at 45° to its shortest bond (to Pd)", "isotope": "69Ga", "quadrupole_coupling_size_MHz": 27.3, "highest_NQR_line_MHz": 13.8}, "Ga2": {"Vzz_1e21_V_per_m2": 7.12, "asymmetry": 0.37, "Vzz_axis": "along b", "isotope": "69Ga", "quadrupole_coupling_size_MHz": 29.4, "highest_NQR_line_MHz": 15.1}, "Ga3": {"Vzz_1e21_V_per_m2": 8.87, "asymmetry": 0.66, "Vzz_axis": "along b", "isotope": "69Ga", "quadrupole_coupling_size_MHz": 36.7, "highest_NQR_line_MHz": 19.6}}}, "structure": {"cell": {"a": 10.101, "b": 3.373, "c": 15.252, "beta": 104.79}, "sites": [["Mg", "4i", 0.0055, 0, 0.132], ["Mg", "4i", 0.1285, 0, 0.4247], ["Mg", "4i", 0.2472, 0, 0.7297], ["Pd", "4i", 0.2865, 0, 0.1342], ["Ga", "4i", 0.3548, 0, 0.9776], ["Ga", "4i", 0.3973, 0, 0.4263], ["Ga", "4i", 0.485, 0, 0.2803]], "relaxed_in": "r²SCAN", "starting_structure": "a calculated one from the Alexandria database"}, "ground_state": {"method": "r²SCAN", "program": "our DFT code", "energy_above_hull_meV_per_atom": 11, "magnetic_order": "none"}, "notes_on_the_results": {"notes": ["By Löwdin's projections, Ga1's p orbital along the axis of Vzz holds 1.03 electrons, and the two across it 0.75 each on average; Ga2's p orbital along the axis of Vzz holds 0.86 electrons, and the two across it 1.01 each on average; Ga3's p orbital along the axis of Vzz holds 0.85 electrons, and the two across it 1.10 each on average. These counts move charge from anions to cations, so they compare only between sites with like neighbours, and to about 0.03 electron. In our tests such counts followed large changes of a gradient, but not always those of about 10%.", "At Mg1, Mg2, Mg3 and Pd, a coarser mesh of k-points may change the gradient by up to a quarter, or by 0.04 × 10²¹ V/m² where it is small.", "Where the asymmetry is near 1, Vzz's sign and axis say little."]}, "run_times": {"this_property": ["Our DFT code, r²SCAN single point with electric field gradients, 2 runs (14 atoms): 17 s (405 k-points) and 34 s (900 k-points) on 16 vCPUs (AMD EPYC).", "Our DFT code, r²SCAN single point (14 atoms, 375 k-points): 21 s on 16 vCPUs (AMD EPYC).", "Together these used 19 vCPU-minutes."]}}